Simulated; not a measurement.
{"formula": "Sr2TiMoO6", "space_group": "P2_1/c", "property": "relaxed structure and formation energy", "method": {"name": "r²SCAN+U (U = 1.4 eV on Ti and 2.7 eV on Mo)", "program": "dft", "known_error": "On oxides and halides with a U in our tests, it missed measured formation enthalpies by 0.03 eV per atom and volumes by 1% on average. Its competing phases and elements may have used any of our builds. Put on one zero, their energies agreed within 0.13 meV per atom in nine of ten, but about one magnetic run in fifty ended in another state."}, "notes": ["The hull is built from a list of measured and predicted phases of these elements, in the same method. Most of those were relaxed by a learned potential and then loosely by DFT, which in a few left the potential's cell as it was.", "The energies of the metals with a U, and of O₂, F₂ and Cl₂, each have a shift that is fitted to measured formation enthalpies.", "A label such as O1 counts that element's sites, in the structure's order.", "The crystal's structure is within 0.1 Å of space group C2/m.", "The formation energy is relative to fcc Sr (ferromagnetic in r²SCAN, unlike the real metal; the moments lower that metal by about 8 meV per Sr atom), Ti's fitted energy, Mo's fitted energy and O₂'s fitted energy.", "The gap in r²SCAN+U may be too narrow, but a U on Mo or W can also open a gap in a crystal that is really a metal.", "r²SCAN+U can choose the wrong magnetic order, or give one to a crystal that really has none."], "caution": "Some of these results are doubtful; see the notes after them.", "structure": {"cell": {"a": 5.641, "b": 5.606, "c": 9.652, "beta": 125.65}, "sites": [["Sr", "4e", 0.2472, 0.0027, 0.7498], ["Ti", "2a", 0, 0, 0], ["Mo", "2d", 0.5, 0, 0.5], ["O", "4e", 0.2119, 0.2545, 0.475], ["O", "4e", 0.2288, 0.746, 0.4764], ["O", "4e", 0.2943, 0.0009, 0.2482]], "relaxed_in": "r²SCAN+U (U = 1.4 eV on Ti and 2.7 eV on Mo)", "before_relaxation": {"source": "a calculated one from the Alexandria database", "space_group": "P2_1/c", "cell": {"a": 5.7, "b": 5.672, "c": 9.763, "beta": 125.52}, "sites": [["Sr", "4e", 0.2458, 0.0126, 0.7494], ["Ti", "2a", 0, 0, 0], ["Mo", "2d", 0.5, 0, 0.5], ["O", "4e", 0.1945, 0.2417, 0.4728], ["O", "4e", 0.2394, 0.7307, 0.4742], ["O", "4e", 0.2972, 0.0047, 0.2471]]}}, "values": {"formation_energy_eV_per_atom": -3.045, "energy_above_hull_meV_per_atom": 3, "density_g_per_cm3": 5.56, "volume_Å3_per_atom": 12.4, "magnetic_order": "antiferromagnetic", "kind_of_order_is_decided_in_this_method": true, "net_moment_μB_per_formula_unit": 0.0, "dimensions_of_bonding": 3, "is_polar": false, "nearest_neighbours_Å": {"Ti–O": 1.93, "Mo–O": 1.99, "Sr–O": 2.58}, "neighbours": {"Sr": "12 O at 2.58 to 3.07 Å [SrO₁₂ cuboctahedron]", "Ti": "6 O (2 at 1.93, 2 at 1.96 and 2 at 1.99 Å) [TiO₆ octahedron]", "Mo": "6 O (2 at 1.99, 2 at 2.00 and 2 at 2.07 Å) [MoO₆ octahedron]", "O1": "1 Ti at 1.93 Å, 1 Mo at 2.07 Å (Ti–O–Mo 169°) and 4 Sr at 2.63 to 2.98 Å", "O2": "1 Ti at 1.99 Å, 1 Mo at 2.00 Å (Ti–O–Mo 169°) and 4 Sr at 2.65 to 2.95 Å", "O3": "1 Ti at 1.96 Å, 1 Mo at 1.99 Å (Ti–O–Mo 165°) and 4 Sr at 2.58 to 3.07 Å"}, "shortest_distances_of_other_pairs_Å": {"Sr–Ti": 3.41, "Sr–Mo": 3.41, "Sr–Sr": 3.92, "Ti–Mo": 3.92}, "lowest_mixture_of_other_formulas": [{"formula": "SrMoO3", "space_group": "P-1", "share_of_atoms": 0.5, "formation_energy_eV_per_atom": -2.637, "structure_is_from": "the Materials Project"}, {"formula": "SrTiO3", "space_group": "I4/mcm", "share_of_atoms": 0.5, "formation_energy_eV_per_atom": -3.459, "structure_is_from": "the Materials Project"}], "energy_above_that_mixture_meV_per_atom": 3}, "notes_on_the_results": {"notes": ["DFT reaches this structure both by itself and after a learned potential has taken the relaxation's first steps. No distortion of lower symmetry was looked for, except any that an order of spins or orbitals brings, so the crystal may be unstable against one.", "Through its 12 O, Sr shares faces with 6 Sr, 4 Ti and 4 Mo, and corners with 12 Sr. Through its 6 O, Ti shares faces with 8 Sr, and corners with 6 Mo. Through its 6 O, Mo shares faces with 8 Sr, and corners with 6 Ti.", "Another structure of this formula, one from the Materials Project in space group I4/m, lies 5 meV per atom above the crystal, which counts as a tie, and has nearly the same volume.", "In its magnetic order, a distortion shifts atoms by up to 0.02 Å, which is averaged out in the structure that is given.", "Occupations of the d shells' natural orbitals, out of 1 for each spin, with U = 2.7 eV on Mo and 1.4 eV on Ti: Ti, majority 0.29, 0.27, 0.21, 0.20, 0.19 and minority 0.29, 0.27, 0.20, 0.19, 0.16; Mo, majority 0.96, 0.95, 0.37, 0.33, 0.31 and minority 0.33, 0.32, 0.24, 0.20, 0.19.", "The electrons with a U may settle in several states, and this is the lowest that a search found in this cell.", "Whether the band gap is direct is left open, since the calculated cell, of 40 atoms, is nearly 2 copies of a smaller one, whose bands it folds together."]}, "run_times": {"relaxation_and_ground_state": ["The learned potential PET-MAD, first guess at the structure, which DFT may not use (20 atoms): 14 s on 4 vCPUs (AMD EPYC).", "r²SCAN+U single point, 6 runs (20 atoms): from 16 s (72 k-points, light settings) to 29 s (36 k-points, spin-polarised) on 4 vCPUs (AMD EPYC), summing to 2.2 min.", "r²SCAN+U single point, 15 runs (spin-polarised): from 9 s (20 atoms, 72 k-points, light settings) to 40 s (40 atoms, 36 k-points, light settings) on 16 vCPUs (AMD EPYC), summing to 5.6 min.", "r²SCAN+U search for the lowest filling of the orbitals, 2 runs (20 atoms, 12 k-points, spin-polarised, light settings): 2.4 to 6.1 min each on 4 vCPUs (AMD EPYC).", "r²SCAN+U search for the lowest filling of the orbitals (40 atoms, 8 k-points, spin-polarised, light settings): 19 s on 16 vCPUs (AMD EPYC).", "r²SCAN+U single point, 2 runs (20 atoms, 36 k-points, spin-polarised): 59 to 64 s each on 4 vCPUs (AMD EPYC).", "r²SCAN+U relaxation, 6 runs (spin-polarised): from 19 s (20 atoms, 36 k-points, 7 steps) to 1.9 min (40 atoms, 36 k-points, 12 steps) on 16 vCPUs (AMD EPYC), summing to 5.5 min.", "r²SCAN+U single point with band energies, 2 runs (40 atoms, 96 k-points, spin-polarised): 86 s (bands at 58 k-points) and 2.7 min (bands at 174 k-points) on 16 vCPUs (AMD EPYC).", "Together these used 5.0 vCPU-hours."]}}